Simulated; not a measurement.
{"title": "A matched pair for the selective deposition of Ru: RuO₄, with no inhibitor, on Ru(0001) and on H-terminated Si₃N₄", "precursor": "RuO₄ [ruthenium tetroxide]", "co-reactant": "H₂ [hydrogen]", "series": ["Selective deposition: each precursor, with no inhibitor, on two surfaces. The first is bare Ru(0001), and the second is β-Si₃N₄(0001) with 6.0 Si–H and 6.0 NH per nm²", "Selective deposition: RuO₄ [ruthenium tetroxide], with no inhibitor, on two surfaces. The first is bare Ru(0001), and the second is each member in turn"], "method": "Plane-wave PAW DFT, on periodic slabs. Learned potentials quenched any glass and proposed the poses and paths, and r²SCAN+rVV10 refined the lowest, so it gives the structures, bond lengths and charges. The other functionals' energies are single points on those structures, with hybrids only where the slab has a gap. A lower pose or path may exist, and only a few sorts of first reaction were searched.", "known_errors": "Such calculations failed our test of whether they predict a measured selectivity. A kinetic rule, which we fixed beforehand, turned their energies into a call of growth on one surface, on the other, or with no selectivity. It was right for 22 of 50 published cases (44%), where always saying “no selectivity” is right for 25. Of the 25 selective cases it got 6 and had 3 backwards, and it called 9 of the other 25 selective. Where all the functionals agreed it was right for 19 of 38. On 24 further cases it got 11, as does that same guess. This tests the slabs, the energies and that rule together, and says nothing of any one energy's accuracy. The simpler comparisons of rates that are given here weren't tested themselves, and neither they nor the methods' agreement should be read as a forecast of whether or where a film grows. Each surface is one small, ideal patch, which is taken to stay as it is. A rate is that of the most reactive site that was found, however scarce, so a face with few such sites can seem as reactive as one with many. Steps, grain boundaries, dirt, later reactions, the precursor's decomposition in the gas and the growth of nuclei are left out, so a ratio of first steps' rates isn't a film's selectivity. This method's transition states missed our check against measurements: r²SCAN+rVV10 put 18 of 19, mostly of small molecules on silicon and metals, lower against the gas than experiments do, and was off by 0.38 eV on average (76% of their mean size, or 3.7 decades in a rate at 250 °C), and rev-vdW-DF2 by 0.30 eV (59%). A second check judged r²SCAN+rVV10's mean errors by pass marks that we fixed beforehand. Its measurements are mostly of small molecules, and its desorptions mostly of weakly bound ones, near 200 K. The 55 free-energy barriers to desorption from metals were 22% off, mostly too high, which passes, but is no better than guessing one value for all (rev-vdW-DF2 was 30% off, mostly too low, and misses). Without Au and Ag r²SCAN+rVV10's error is 32%, which would miss. The 31 on bare oxides and graphite were 18% off, which passes (rev-vdW-DF2 was 29% off, and misses). The 20 prefactors of desorption were 1.5 decades off, mostly too high, which only just passes, but is no better than guessing one value for all. The 16 free-energy barriers to a first reaction on metals were 26% off, mostly too low, which misses (rev-vdW-DF2 was 26% off, mostly too low, and misses). The 14 free-energy barriers to a layer's decomposition on metals were 51% off, mostly too high, which misses, and is no better than guessing one value for all (rev-vdW-DF2 was 50% off, and misses). The worst was four times too high, in a perfect layer that left its fragments no free site, and 3 more layers gave no value. The 10 chances that a precursor reacts at a collision were 4.2 decades off, too high in 8, which misses, and is no better than guessing one value for all (rev-vdW-DF2 was 4.0 decades off, too high in 8, and misses). About half of those references are our estimates from the dose that saturates a face, whereas the calculation is for its best site. The 12 chances that H₂ or CH₄ reacts at a collision with a metal were 1.6 decades off, too high in 12, which passes (rev-vdW-DF2 was 1.0 decades off, too high in 10, and passes). The 43 full layers' densities were 27% off, which misses. On metals the outcome was right for 42 of 43 molecules that react on heating, and 18 of 27 that leave whole, which misses. Another 5 of its slowest cases hadn't ended. No rate was checked for a precursor of Mo, Ru or Hf, on a native oxide, or for any precursor on a layer.", "definitions": "Energies are electronic ones, in eV, with no zero-point term. A binding energy, a top and a reaction energy count from the surface and the molecule apart, and are negative where they lie lower. A reaction's top is its highest saddle, or what stands in for one, and its products may lie higher still. Its barrier is that top above the whole molecule's bound state, as it's given. No barrier was searched between that state and the gas or a path's start, so the desorption barrier is taken as the binding's size. A reaction's values are those of the site where its path was followed, and its product may lie lower at another. A table of the fastest reaction's rates takes each method's own fastest at each temperature. A star marks what is bound to the surface, and ·H a molecule or ligand that has taken up a hydrogen.", "rates": {"about": "Rates are by transition-state theory, from each named method's energies on r²SCAN+rVV10's structures, with a value for each temperature. The spread is the range of the methods' logarithms. rev-vdW-DF2 and optB88-vdW are close kin, so their agreement shows little. Gases are ideal, with their translation, rigid rotation, symmetry number and spin. Calculated vibrations are r²SCAN+rVV10's harmonic ones, of the whole molecule and of the surface's light atoms that it engages. A small imaginary one counts as real, and any under 50 cm⁻¹ is raised to that. Estimated vibrations come from a rule of ours, which turns a gas's rigid motions into soft vibrations and is fitted to calculated ones, so their prefactors are only typical ones. On 919 calculated states, most of them outside that fit, it misses the free energy's thermal part by 12% on average (about 13-fold in a rate at 280 °C), and by far more with bulky ligands, so it's shifted to match a like calculated state where there is one. Every site is taken to cover 0.2 nm², to match the calculated one, to ignore its neighbours and to trap each molecule that strikes it while it's empty. Desorption follows from that by detailed balance. “At once” marks a constant over kT/h, about 10¹³ s⁻¹, where this theory fails and no spread is given. A reaction's rate is how fast an unreacted site is converted for good, if that were its only reaction. A product can fall back until its by-product leaves, or until a further step uses it up, which is assumed to take a second. Only the time that a site spends unreacted is counted, so a rate can exceed that step's. An H atom that splits off an arriving molecule on a metal is assumed not to return. The rate includes the wait for a molecule, so it can't exceed the collisions, and methods that all reach that limit may still differ on the barrier. Tunnelling, other conformers and a weakly bound molecule's free gliding are left out, so the spread isn't the whole error. These are single steps on an ideal face, and not rates of growth.", "celsius": [150, 250, 350], "pressures_Pa": {"precursor": 10, "co-reactant": 100}}, "surfaces": {"Ru(0001)": {"is": "bare Ru(0001)", "work_function_eV": {"r²SCAN+rVV10": 5.15}}, "H-terminated Si₃N₄": {"is": "β-Si₃N₄(0001) with 6.0 Si–H and 6.0 NH per nm²", "note": "The crystal's own narrow channels run straight through the slab, to its held back.", "slab's_band_edges_from_the_vacuum_eV": {"r²SCAN+rVV10": {"highest_filled": -5.17, "lowest_empty": -0.59}, "HSE06-D3(BJ)": {"highest_filled": -5.73, "lowest_empty": -0.74}}}}, "precursor_on_the_clean_surfaces": {"Ru(0001)": {"cell": "1.01 nm², 64 atoms before the gas, 3×3 k-points and 540 eV", "doubts": ["Some of these results are doubtful; see the notes after them."], "whole_molecule": {"held_by": "9 bonds between its O and the face's Ru and 1 bond between its Ru and the face's Ru", "shortest_distances_Å": {"its O to the face's Ru": 2.13, "its Ru to the face's Ru": 2.78}, "its_most_stretched_bond": "Ru–O, by 17%", "bader_charge_of_the_bound_molecule_e": -1.9, "binding_energy_eV": {"r²SCAN+rVV10": -4.76, "rev-vdW-DF2": -4.09, "optB88-vdW": -4.15, "spread": "0.67 eV (14%)"}, "vibrations": "calculated", "desorption": {"log10_prefactor_per_second_at_250_C": 16.8, "log10_rate_constant_per_second": {"r²SCAN+rVV10": [-39.2, -28.5, -21.2], "rev-vdW-DF2": [-31.1, -21.9, -15.7], "optB88-vdW": [-31.9, -22.5, -16.2], "spread": [8.1, 6.6, 5.5]}}}, "fastest_reaction_by_r²SCAN+rVV10_at_250_C": {"equation": "RuO₄ → RuO₃* + O*", "doubts": ["Some of these results are doubtful; see the notes after them."], "sort": "scission of its Ru–O bond", "lengths_at_its_top_Å": {"Ru–O, parting": 2.31}, "bader_charge_of_the_gas's_atoms_at_its_end_e": -2.4, "barrier_eV": "Its top lies below the bound state that is given.", "top_eV": {"r²SCAN+rVV10": -5.26, "rev-vdW-DF2": -4.54, "optB88-vdW": -4.56, "spread": "0.72 eV (14%)"}, "reaction_energy_eV": {"r²SCAN+rVV10": -5.64, "rev-vdW-DF2": -4.83, "optB88-vdW": -4.86, "spread": "0.81 eV (14%)"}, "vibrations": "calculated", "notes_on_the_results": {"doubts": ["One of its bonds parts where no saddle was located, so its saddle is that of another stage.", "Its reaction energy is that of a lower form of the product, to which no way was calculated."]}}, "log10_rate_of_the_fastest_reaction_per_site_per_second": {"r²SCAN+rVV10": [4.3, 4.3, 4.2], "rev-vdW-DF2": [4.3, 4.3, 4.2], "optB88-vdW": [4.3, 4.3, 4.2], "spread": [0.0, 0.0, 0.0]}, "notes_on_the_results": {"doubts": ["The search for poses also met a reacted state (RuO₄ → RuO₂* + O* + O*) at about -6.7 eV in r²SCAN+rVV10, below the bound molecule and every product on the surface that is given. No path to it is given, so the molecule may be held more firmly than these values and rates suggest.", "One of its paths starts from a minimum at about -5.3 eV in r²SCAN+rVV10, which lies below the bound molecule but wasn't counted as whole. A molecule that settles there is held more firmly, and may face higher barriers, than is given."]}}, "H-terminated Si₃N₄": {"cell": "1.50 nm², 141 atoms before the gas, 1×1 k-points and 540 eV", "doubts": ["Some of these results are doubtful; see the notes after them."], "whole_molecule": {"held_by": "no bond or hydrogen bond, going by distances", "shortest_distances_Å": {"its Ru to the face's N": 3.31}, "bader_charge_of_the_bound_molecule_e": -0.17, "binding_energy_eV": {"r²SCAN+rVV10": -0.55, "rev-vdW-DF2": -0.46, "optB88-vdW": -0.57, "HSE06-D3(BJ)": -0.53, "spread": "0.11 eV (20%)"}, "vibrations": "calculated", "desorption": {"log10_prefactor_per_second_at_250_C": 15.1, "log10_rate_constant_per_second": {"r²SCAN+rVV10": [9.8, 10.8, 11.5], "rev-vdW-DF2": [10.8, 11.7, 12.2], "optB88-vdW": [9.5, 10.6, 11.3], "HSE06-D3(BJ)": [10.0, 11.0, 11.7], "spread": [1.3, 1.1, 0.9]}}}, "fastest_reaction_by_r²SCAN+rVV10_at_250_C": {"equation": "Si–H* + RuO₄ → Si–(RuO₄·H)*", "doubts": ["Some of these results are doubtful; see the notes after them."], "sort": "addition of the face's Si–H to its oxo ligand", "lengths_at_its_top_Å": {"Si–H, parting": 1.58, "H–O, forming": 1.56, "O–Si, forming": 2.59}, "bader_charge_of_the_gas's_atoms_at_its_end_e": -1.49, "barrier_eV": {"r²SCAN+rVV10": 0.37, "rev-vdW-DF2": 0.29, "optB88-vdW": 0.33, "HSE06-D3(BJ)": 0.27, "spread": "0.10 eV (27%)"}, "top_eV": {"r²SCAN+rVV10": -0.18, "rev-vdW-DF2": -0.18, "optB88-vdW": -0.25, "HSE06-D3(BJ)": -0.26, "spread": "0.08 eV (44%)"}, "reaction_energy_eV": {"r²SCAN+rVV10": -3.35, "rev-vdW-DF2": -2.87, "optB88-vdW": -2.99, "HSE06-D3(BJ)": -4.14, "spread": "1.27 eV (38%)"}, "vibrations": "calculated", "log10_prefactor_per_second_at_250_C": 12.2, "notes_on_the_results": {"doubts": ["Its reaction energy is that of a lower form of the product, to which no way was calculated."]}}, "log10_rate_of_the_fastest_reaction_per_site_per_second": {"r²SCAN+rVV10": [2.9, 2.5, 2.3], "rev-vdW-DF2": [2.8, 2.5, 2.3], "optB88-vdW": [3.6, 3.1, 2.8], "HSE06-D3(BJ)": [3.7, 3.2, 2.9], "spread": [0.9, 0.7, 0.6]}, "other_reactions": [{"equation": "RuO₄ → RuO₄(H)*, with what it took from the face in brackets", "r²SCAN+rVV10": {"top_eV": -0.07, "reaction_energy_eV": -3.29}}, {"equation": "N–H* + RuO₄ → N–RuO₃(OH)*", "r²SCAN+rVV10": {"top_eV": 1.15, "reaction_energy_eV": 0.78}, "notes_on_the_results": {"doubts": ["At 250 °C its product mostly falls back."]}}], "notes_on_the_results": {"doubts": ["In r²SCAN+rVV10 the bound molecule closes the slab's gap, so part of an electron has probably moved between them, and the binding may depend more than usual on the cell and the functional.", "D3's coefficients for Ru switch near these structures, by a step of about 0.09 eV for each such atom, so HSE06-D3(BJ)'s values are less sure."]}}}, "co_reactant_on_the_clean_surface": {"Ru(0001)": {"cell": "1.01 nm², 64 atoms before the gas, 3×3 k-points and 510 eV", "doubts": ["Some of these results are doubtful; see the notes after them."], "whole_molecule": {"held_by": "2 bonds between its H and the face's Ru", "shortest_distances_Å": {"its H to the face's Ru": 1.7}, "its_most_stretched_bond": "H–H, by 28%", "bader_charge_of_the_bound_molecule_e": -0.07, "binding_energy_eV": {"r²SCAN+rVV10": -0.68, "rev-vdW-DF2": -0.51, "optB88-vdW": -0.43, "spread": "0.25 eV (37%)"}, "vibrations": "calculated", "desorption": {"log10_prefactor_per_second_at_250_C": 14.7, "log10_rate_constant_per_second": {"r²SCAN+rVV10": [7.1, 8.5, 9.5], "rev-vdW-DF2": [9.1, 10.2, 10.9], "optB88-vdW": [10.1, 11.0, 11.6], "spread": [3.0, 2.5, 2.1]}}}, "fastest_reaction_by_r²SCAN+rVV10_at_250_C": {"equation": "H₂ → H* + H*", "doubts": ["Some of these results are doubtful; see the notes after them."], "sort": "scission of its H–H bond", "lengths_at_its_top_Å": {"H–H, parting": 1.17}, "bader_charge_of_the_gas's_atoms_at_its_end_e": -0.56, "barrier_eV": {"r²SCAN+rVV10": 0.02, "rev-vdW-DF2": 0.03, "optB88-vdW": 0.04, "spread": "0.02 eV"}, "top_eV": {"r²SCAN+rVV10": -0.66, "rev-vdW-DF2": -0.48, "optB88-vdW": -0.38, "spread": "0.28 eV (42%)"}, "reaction_energy_eV": {"r²SCAN+rVV10": -1.38, "rev-vdW-DF2": -1.17, "optB88-vdW": -1.04, "spread": "0.34 eV (25%)"}, "vibrations": "calculated", "notes_on_the_results": {"doubts": ["By r²SCAN+rVV10 at 250 °C its H could return within a second, so its rate holds only if that H is carried off."]}}, "log10_rate_of_the_fastest_reaction_per_site_per_second": {"r²SCAN+rVV10": [6.3, 6.2, 6.2], "rev-vdW-DF2": [6.3, 6.2, 6.2], "optB88-vdW": [6.3, 6.2, 6.2], "spread": [0.0, 0.0, 0.0]}, "notes_on_the_results": {"doubts": ["The bound molecule has a bond far longer than in the gas (H–H, by 28%), so it's only loosely called whole."]}}}, "comparison": {"about": "These are calculated steps on ideal slabs, and no forecast of whether or where a film grows, even where the methods agree. A rule that we built on such steps called 22 of 50 published cases of selective deposition rightly (44%), where always saying “no selectivity” gets 25. What follows comes from the same states as the rates above. The precursor's uptake is how often an empty site gains it for at least a second. Where the bound molecule stays that long, every collision is assumed to count, less any that a calculated saddle before that state turns back. Otherwise it's the collisions times the chance of its likeliest reaction that leaves its central atom there. It has a range where a product can fall back or carry that atom off, or where the whole molecule, if it ignored its neighbours, would fill most sites but leaves within a second, as the further step that uses that state up takes a second or no time. Where r²SCAN+rVV10 has a by-product leave within that second, its calculated exit is the further step, and gives no range.", "log10_of_the_precursor's_uptake_on_Ru(0001)_over_that_on_H-terminated Si₃N₄": {"r²SCAN+rVV10": [1.4, 1.7, 1.9], "rev-vdW-DF2": [1.5, 1.8, 1.9], "optB88-vdW": [0.7, 1.1, 1.4], "spread": [0.8, 0.7, 0.5]}, "at_250_C": "By r²SCAN+rVV10, on Ru(0001) the precursor binds by 4.8 eV and stays, and is assumed to be taken up at every collision, which is an upper limit, as any barrier on its way in is left out. On H-terminated Si₃N₄ the precursor is taken up by reacting (Si–H* + RuO₄ → Si–(RuO₄·H)*), at about 10^3 s⁻¹. Its calculated uptake is at least tenfold faster on Ru(0001) by all 3 methods. It's over 1 s⁻¹ on both by all 3 methods."}}